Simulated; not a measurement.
{"formula": "Sr2AgGa2", "space_group": "Amm2", "property": "relaxed structure and formation energy", "method": {"name": "r²SCAN", "program": "dft", "known_error": "On alloys and other crystals with few anions or none in our tests, it missed measured formation enthalpies by 0.05 eV per atom and volumes by 1.5% on average. Its competing phases and elements may have used any of our builds. Put on one zero, their energies agreed within 0.13 meV per atom in nine of ten, but about one magnetic run in fifty ended in another state."}, "notes": ["The hull is built from a list of measured and predicted phases of these elements, in the same method. Most of those were relaxed by a learned potential and then loosely by DFT, which in a few left the potential's cell as it was.", "In our tests the cohesive energies of 22 transition metals missed by 0.4 eV per atom on average, and a compound carries its elements' errors in proportion.", "The states at the Fermi level are averaged over about 0.1 eV.", "A label such as Sr1 counts that element's sites, in the structure's order.", "The formation energy is relative to fcc Sr (ferromagnetic in r²SCAN, unlike the real metal; the moments lower that metal by about 8 meV per Sr atom), fcc Ag and α-Ga.", "Our list of phases has no other structure of this formula, so none was compared."], "values": {"formation_energy_eV_per_atom": -0.354, "energy_above_hull_meV_per_atom": 123, "cohesive_energy_eV_per_atom": 2.78, "band_gap_eV": 0.0, "states_at_fermi_level_per_eV_per_atom": 0.47, "unenhanced_sommerfeld_coefficient_mJ_per_K2_per_mol_of_atoms": 1.1, "density_g_per_cm3": 5.26, "volume_Å3_per_atom": 26.7, "magnetic_order": "none", "dimensions_of_bonding": 3, "is_polar": true, "nearest_neighbours_Å": {"Ga–Ga": 2.74, "Ag–Ga": 2.79, "Sr–Ga": 3.25, "Sr–Ag": 3.26}, "neighbours": {"Sr1": "4 Ag at 3.26 Å, 6 Ga (2 at 3.28 and 4 at 3.56 Å) and 1 Sr at 3.48 Å", "Sr2": "8 Ga (4 at 3.25 and 4 at 3.51 Å), 2 Ag at 3.27 Å and 1 Sr at 3.48 Å", "Ag": "3 Ga (2 at 2.79 and 1 at 2.87 Å) and 6 Sr (4 at 3.26 and 2 at 3.27 Å)", "Ga1": "1 Ga at 2.74 Å, 1 Ag at 2.87 Å (Ga–Ga–Ag 180°) and 8 Sr (4 at 3.51 and 4 at 3.56 Å)", "Ga2": "1 Ga at 2.74 Å, 2 Ag at 2.79 Å and 6 Sr (4 at 3.25 and 2 at 3.28 Å)"}, "lowest_mixture_of_other_formulas": [{"formula": "SrGa2", "space_group": "P6/mmm", "share_of_atoms": 0.6, "formation_energy_eV_per_atom": -0.602, "structure_is_from": "the Materials Project"}, {"formula": "SrAg", "space_group": "Pnma", "share_of_atoms": 0.4, "formation_energy_eV_per_atom": -0.289, "structure_is_from": "the Materials Project"}], "energy_above_that_mixture_meV_per_atom": 123}, "structure": {"cell": {"a": 4.011, "b": 4.665, "c": 14.269}, "sites": [["Sr", "2a", 0, 0, 0], ["Sr", "2a", 0, 0, 0.2441], ["Ag", "2b", 0.5, 0, 0.4249], ["Ga", "2b", 0.5, 0, 0.6257], ["Ga", "2b", 0.5, 0, 0.8177]], "relaxed_in": "r²SCAN", "before_relaxation": {"source": "a calculated one from the Alexandria database", "space_group": "Amm2", "cell": {"a": 3.967, "b": 4.699, "c": 14.627}, "sites": [["Sr", "2a", 0, 0, 0], ["Sr", "2a", 0, 0, 0.2413], ["Ag", "2b", 0.5, 0, 0.421], ["Ga", "2b", 0.5, 0, 0.6242], ["Ga", "2b", 0.5, 0, 0.8176]]}}, "notes_on_the_results": {"notes": ["DFT reaches this structure both by itself and after a learned potential has taken the relaxation's first steps. No distortion of lower symmetry was looked for, except any that an order of spins or orbitals brings, so the crystal may be unstable against one.", "No lower state came from starting with parallel or opposed spins."]}, "run_times": {"relaxation_and_ground_state": ["The learned potential PET-MAD, first guess at the structure, which DFT may not use (5 atoms): 13 s on 4 vCPUs (AMD EPYC).", "r²SCAN single point, 11 runs: from 10 s (5 atoms, 240 k-points, light settings) to 2.3 min (10 atoms, 144 k-points, spin-polarised, light settings) on 4 vCPUs (Intel Xeon), summing to 5.8 min.", "r²SCAN single point, 2 runs (10 atoms, spin-polarised, light settings): 8 s (120 k-points) and 21 s (144 k-points) on 16 vCPUs.", "r²SCAN relaxation, 3 runs (5 atoms): from 23 s (120 k-points, 5 steps) to 37 s (270 k-points, 6 steps) on 4 vCPUs (Intel Xeon), summing to 85 s.", "r²SCAN relaxation (5 atoms, 648 k-points, 5 steps): 17 s on 16 vCPUs (Intel Xeon).", "r²SCAN single point with band energies (5 atoms, 336 k-points, bands at 261 k-points): 34 s on 4 vCPUs (Intel Xeon).", "Together these used 44 vCPU-minutes."]}}